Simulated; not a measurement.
{"formula": "KPbBiCl6", "space_group": "P-31c", "property": "spin–orbit splittings at the band edges", "method": {"name": "r²SCAN with spin–orbit coupling", "program": "dft", "known_error": "In our tests on 11 semiconductors with no atom heavier than tellurium, r²SCAN's split-off energies were typically 5% under the measured ones (in Carrier and Wei, arXiv:cond-mat/0403409), while its gaps are usually too narrow, and its spin splittings have had only one test against measurement (Sakano et al., arXiv:1205.3005)."}, "notes": ["The bands, and so the gap, were made self-consistent with spin–orbit coupling, with no atom moved.", "The crystal has an inversion, which with time reversal keeps every level twofold, so no band's spins are split.", "The ground state's gap with the coupling is from another run, whose band edges were sought in another way.", "The remaining notes are on the crystal's structure and ground state.", "Without spin–orbit coupling, the gap in r²SCAN+rVV10 of a compound of Pb, Bi or Po can be far wider than the real one, as it is in PbTe and Bi₂Te₃.", "With spin–orbit coupling a gap in r²SCAN+rVV10 is usually too narrow, so it needn't be nearer the real one than the gap without."], "values": {"r²SCAN_gap_without_the_coupling_eV": 3.76, "r²SCAN_gap_with_the_coupling_eV": 2.9, "valence_top_at": "Γ", "conduction_bottom_at": "Γ", "valence_spin_splitting_meV": 0, "valence_spin_splitting_coefficient_α_eV_Å": 0, "conduction_spin_splitting_meV": 0, "conduction_spin_splitting_coefficient_α_eV_Å": 0}, "structure": {"cell": {"a": 7.292, "c": 12.729}, "sites": [["K", "2b", 0, 0, 0], ["Pb", "2c", "1/3", "2/3", 0.25], ["Bi", "2d", "2/3", "1/3", 0.25], ["Cl", "12i", 0.0181, 0.3712, 0.6273]], "relaxed_in": "r²SCAN+rVV10", "starting_structure": "a calculated one from the Alexandria database"}, "ground_state": {"method": "r²SCAN+rVV10", "program": "dft", "energy_above_hull_meV_per_atom": 50, "magnetic_order": "none"}, "notes_on_the_results": {"notes": ["Without the coupling, neither edge is a threefold level that lies clear of the other bands, so no split-off energy is given."]}, "run_times": {"this_property": ["r²SCAN single point, 2 runs (18 atoms): 14 s (75 k-points) and 20 s (32 k-points) on 4 vCPUs.", "r²SCAN single point with band energies (18 atoms, 32 k-points, bands at 24 k-points): 12 s on 16 vCPUs (Intel Xeon).", "r²SCAN single point with band energies (18 atoms, 32 k-points, bands at 3 k-points): 12 s on 4 vCPUs (Intel Xeon).", "r²SCAN+SOC single point with band energies (18 atoms, 32 k-points, with a search for the band edges over many further k-points): 15 s on 16 vCPUs (AMD EPYC).", "Together these used 10 vCPU-minutes."]}}